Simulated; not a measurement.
{"formula": "MnPdSi", "space_group": "P-62m", "property": "surface energy and work function", "of": {"face": "(2 0 -2 1)", "termination": "half a plane of Pd, with MnSi at 0.72 Å beneath it as cut", "pattern": "1 of 2 that end so"}, "method": {"name": "r²SCAN on a slab", "program": "dft", "known_error": "In our r²SCAN tests on four faces of Fe and Ni, work functions were 0.25 to 1.0 eV too low, and Fe's mean surface energy matched measurement; other magnets' are untested."}, "notes": ["The slab was started in the crystal's magnetic order, and no other was tried at the face.", "The surface stress is rough: in our test on one face of a metal, it went from 0.8 to 1.9 N/m with the mesh and the thickness.", "The moments are sizes, for each element's outermost atoms, however deep those lie. Each is within a sphere whose radius is about 0.4 of its atom's shortest bond, so a change in that bond at the face changes the value by that alone.", "The cut leaves half of one plane on each side, and a face that ends in a whole plane can have very different values.", "The cut breaks 18.8 Mn–Pd (2.78 to 2.93 Å), 13.7 Mn–Si (2.63 to 2.65 Å), 10.3 Pd–Si (2.40 to 2.44 Å) and 3.4 Pd–Pd (2.84 Å) bonds per nm², for the two new faces together.", "The slab is bare and stoichiometric. A learned potential (PET-OMat) chose its cut and starting positions, from which r²SCAN relaxed it. A reconstruction may have been missed, and no other thickness was tried.", "The remaining notes are on the crystal's structure and ground state.", "r²SCAN can give a metal moments that are too large, or that the real one lacks, and can choose the wrong order.", "r²SCAN's large moments on Mn made several metals' volumes over 5% too large in our tests."], "caution": "The crystal's structure or ground state is in some doubt; see the notes after the results.", "structure": {"cell": {"a": 6.395, "c": 3.632}, "sites": [["Mn", "3f", 0.4115, 0, 0], ["Pd", "3g", 0.7419, 0, 0.5], ["Si", "1a", 0, 0, 0], ["Si", "2d", "1/3", "2/3", 0.5]], "relaxed_in": "r²SCAN", "starting_structure": "a calculated one from the Alexandria database", "slab": {"atoms": 108, "thickness_A": 13.2, "surface_cell": {"a": 6.39, "b": 18.27, "gamma": 90.0}}}, "values": {"surface_energy_J_per_m2": 1.51, "work_function_eV": 4.59, "tensile_surface_stress_averaged_over_directions_N_per_m": 1.7, "outer_atoms_move_out_from_slab_middle_A": {"Pd": -0.22}, "moment_within_spheres_of_topmost_atoms_μB": {"Mn": 3.96}, "their_moment_within_spheres_in_the_crystal_μB": {"Mn": 3.71}}, "ground_state": {"method": "r²SCAN", "program": "dft", "energy_above_hull_meV_per_atom": 1, "magnetic_order": "antiferromagnetic"}, "notes_on_the_results": {"notes": ["Another cut of this face gives 1.51 J/m², as the mean of its two sides.", "Another cut of this face gives 1.46 J/m².", "The remaining notes are on the crystal's structure and ground state.", "In its magnetic order, a distortion shifts atoms by up to 0.01 Å, which is averaged out in the structure that is given."]}, "run_times": {"this_property": ["The learned potential PET-OMat, first guess at the structure, which DFT may not use (36 atoms): 14 s on 4 vCPUs (Intel Xeon).", "The learned potential PET-OMat, screening and relaxations of candidate slabs, 4 runs: from 67 s (at most 96 atoms, 1 face) to 3.0 min (at most 113 atoms, 1 face) on 16 vCPUs, summing to 7.1 min.", "r²SCAN relaxation in a fixed cell, 5 runs (spin-polarised, cell with vacuum): from 1.7 min (36 atoms, 36 k-points, 6 steps) to 20 min (108 atoms, 12 k-points, 5 steps) on 16 vCPUs, summing to 45 min.", "r²SCAN single point, 8 runs (spin-polarised): from 36 s (36 atoms, 81 k-points, cell with vacuum) to 15 min (108 atoms, 27 k-points, cell with vacuum) on 16 vCPUs, summing to 55 min.", "Together these used 29 vCPU-hours.", "These runs were for 5 cuts of its faces together."]}}